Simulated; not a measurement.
{"formula": "Sr2MgSbAs", "space_group": "Cmc2_1", "property": "band gap under pressure", "method": {"name": "r²SCAN+rVV10, from cells of slightly less and more volume with the shape and atoms relaxed, at 0 K", "program": "dft", "known_error": "In our tests of r²SCAN on nine mostly stiff crystals without moments, the gap's dE/d ln V was on average 1.0 eV from the measured one and its dE/dP 7 meV per GPa, though a soft crystal's error per GPa can be many times that."}, "notes": ["The slopes leave out spin–orbit coupling, which can change them.", "The remaining notes are on the crystal's structure and ground state.", "The gap in r²SCAN+rVV10 is typically 20 to 30% too narrow, by our tests."], "caution": "Some of these results are doubtful; see the notes after them.", "values": {"gap_slope_with_pressure_meV_per_GPa": -28.6, "gap_slope_with_log_volume_eV": 1.15, "least_direct_gap_slope_with_log_volume_eV": null, "hydrostatic_bulk_modulus_GPa": 40.1}, "structure": {"cell": {"a": 4.555, "b": 17.025, "c": 8.041}, "sites": [["Sr", "4a", 0, 0.0393, 0], ["Sr", "4a", 0, 0.2129, 0.3603], ["Mg", "4a", 0, 0.403, 0.1572], ["Sb", "4a", 0, 0.4332, 0.7966], ["As", "4a", 0, 0.1697, 0.7377]], "relaxed_in": "r²SCAN+rVV10", "starting_structure": "a calculated one from the Open Quantum Materials Database"}, "ground_state": {"method": "r²SCAN+rVV10", "program": "dft", "energy_above_hull_meV_per_atom": 5, "band_gap_eV": 1.21, "band_gap_with_spin_orbit_eV": 1.13, "magnetic_order": "none"}, "notes_on_the_results": {"notes": ["With 2% less and more volume (steps of 0.02 in ln V), and the shape and atoms relaxed, the pressure changes by +0.83 and −0.77 GPa, which is a bulk modulus of 40.1 GPa. Each 1% of volume changes a by 0.22%, b by 0.39% and c by 0.39%.", "The r²SCAN+rVV10 gap changes by −24 meV when squeezed and by +22 meV when stretched, so dE/d ln V is 1.15 eV and dE/dP is −28.6 meV per GPa.", "The least direct gap changes by +20 meV when squeezed and by −54 meV when stretched. Those make no single slope. The squeezed side alone gives a dE/d ln V of −1.01 eV and the stretched side −2.68, and neither counts as a result."]}, "run_times": {"this_property": ["r²SCAN+rVV10 relaxation in a fixed cell, 6 runs (10 atoms, 144 k-points): from 15 s (2 steps) to 27 s (4 steps) on 16 vCPUs (AMD EPYC), summing to 2.2 min.", "r²SCAN+rVV10 single point with band energies, 3 runs (10 atoms, 45 k-points, bands at 30 k-points): 26 to 27 s each on 4 vCPUs (AMD EPYC), summing to 79 s.", "Together these used 40 vCPU-minutes."]}}